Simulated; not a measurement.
{"formula": "Mg8AgZn2", "space_group": "C2/m", "property": "electric field gradients and quadrupole couplings", "method": {"name": "r²SCAN", "program": "dft", "known_error": "In our tests on 74 crystals, 83 quadrupole couplings of various elements lay typically 10% from the measured ones, and within 25% four times in five, though small ones can be far off."}, "notes": ["The gradients are for atoms at rest. Vzz is the tensor's principal value of largest size. A coupling is the size of eQVzz/h, for the isotope's tabulated quadrupole moment Q (Stone, IAEA, INDC(NDS)-0833, 2021). A site's number counts its element's sites in the structure's order."], "caution": "Some of these results are doubtful; see the notes after them.", "structure": {"cell": {"a": 15.332, "b": 4.604, "c": 6.806, "beta": 114.16}, "sites": [["Mg", "4i", 0.1041, 0, 0.4474], ["Mg", "4i", 0.1689, 0, 0.9287], ["Mg", "4i", 0.3185, 0, 0.7443], ["Mg", "4i", 0.4763, 0, 0.2357], ["Ag", "2a", 0, 0, 0], ["Zn", "4i", 0.3151, 0, 0.3303]], "relaxed_in": "r²SCAN", "starting_structure": "a calculated one from the Alexandria database"}, "values": {"sites": {"Mg1": {"Vzz_1e21_V_per_m2": 1.76, "asymmetry": 0.13, "isotope": "25Mg", "quadrupole_coupling_size_MHz": 8.49, "highest_NQR_line_MHz": 2.54}, "Mg2": {"Vzz_1e21_V_per_m2": -0.25, "asymmetry": 0.89, "isotope": "25Mg", "quadrupole_coupling_size_MHz": 1.22, "highest_NQR_line_MHz": 0.328}, "Mg3": {"Vzz_1e21_V_per_m2": -0.59, "asymmetry": 0.14, "isotope": "25Mg", "quadrupole_coupling_size_MHz": 2.86, "highest_NQR_line_MHz": 0.854}, "Mg4": {"Vzz_1e21_V_per_m2": 0.62, "asymmetry": 0.37, "isotope": "25Mg", "quadrupole_coupling_size_MHz": 2.97, "highest_NQR_line_MHz": 0.868}, "Ag": {"Vzz_1e21_V_per_m2": -3.03, "asymmetry": 0.57}, "Zn": {"Vzz_1e21_V_per_m2": 1.95, "asymmetry": 0.65, "Vzz_axis": "towards a neighbouring Mg", "isotope": "67Zn", "quadrupole_coupling_size_MHz": 5.75, "highest_NQR_line_MHz": 1.61}}}, "ground_state": {"method": "r²SCAN", "program": "dft", "energy_above_hull_meV_per_atom": 34, "magnetic_order": "none"}, "notes_on_the_results": {"notes": ["At Zn, a coarser mesh of k-points changes the gradient by 7%.", "At Mg1, Mg2, Mg3, Mg4 and Ag, a coarser mesh of k-points may change the gradient by up to a quarter, or by 0.04 × 10²¹ V/m² where it is small.", "Where the asymmetry is near 1, Vzz's sign and axis say little."]}, "run_times": {"this_property": ["r²SCAN single point with electric field gradients, 2 runs (11 atoms): 12 s (432 k-points) and 18 s (960 k-points) on 16 vCPUs (AMD EPYC)."]}}